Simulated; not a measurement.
{"material": "amorphous SiO₂/largely crystalline HfO₂ with an oxide layer of 50% Gd and 50% Y", "family": "dipole layers between amorphous silica and largely crystalline hafnia", "design": {"dopant": "Y", "codopant": "Gd", "share": 50}, "added_cations_1e14_per_cm2": {"Gd": 3.63, "Y": 3.63}, "method": "Learned potentials made this structure. NEP89 quenched the two films, and PET-MAD relaxed them, and then, with every mass set to 25 u, melted the middle of the stack at 5000 K, held it at 3200 K for 4.5 ps, cooled it to 1400 K in 9 ps and then to 100 K, and relaxed it. r²SCAN in VASP at 420 eV (PAW, Γ point, dipole correction) then relaxed it for up to 12 steps, towards 0.12 eV/Å. Atoms tagged 0 stayed where the potentials put them, and those tagged 2 moved as one body. A threshold shift is the vacuum step of a blank, which is the same stack with a layer of HfO₂, less this stack's. The learned potential is poor for open 4f shells, so it melted Y in place of Gd, and only the DFT relaxation tells the two apart. There Gd is trivalent, with its 4f electrons held in the core, so their levels are left out of the gap. Our DFT code has no PAW file of Eu, Gd or Yb with 4f in the core, so VASP calculated these cells. The undoped ones are our DFT code's.", "check_against_measurements": "This method missed its check: for six elements, differences between mean shifts were 0.32 V off, where 0.25 was allowed and predicting no change gives 0.44. That supports a large change's direction, and not its size. The other quantities are unchecked. Measured with Gd alone, in other stacks: about −0.35 V from a cap of unknown dose, though +0.11 V without the gate's silicon overlayer (Caraveo-Frescas et al., Applied Physics Letters, 2012). Measured with Y alone, in other stacks: −0.14 V for 0.1 nm of its oxide, and −0.22 V for 0.7 nm (Zheng et al., IEEE Transactions on Electron Devices, 2022).", "limits": "There is no silicon channel, gate metal or fixed charge, and the layer was put at the interface by hand. The potentials have no explicit long-range electrostatics. PET-MAD's energies favour large dipoles more than r²SCAN's do, so it probably exaggerates differences between layers. The slab's free faces can set its gap. The melt's height is fixed by an assumed volume for each oxide, which the added thickness mostly repeats.", "note": "This is one small glass. Its step scatters from glass to glass by 0.6 to 1.2 V, depending on the layer, so only the mean of many is a prediction. A state's shares are of its weight inside VASP's PAW spheres, and another division would give other shares.", "zero_of_the_shifts": "The blank only adds HfO₂ to HfO₂, which should shift nothing, yet its vacuum step lies 0.26 ± 0.05 V from that of the stack with no layer, for an unknown cause. So the zero of these shifts is unsure by about that much, and those from the blank were mostly more negative than the measured ones.", "threshold_shift_of_all_cells_V": {"mean": -0.5, "standard_error": 0.072, "cells": 128, "mean_from_the_stack_with_no_layer": -0.236}, "r2SCAN": {"vacuum_step_hafnia_less_silica_eV": -1.714, "slab_gap_eV": 4.034, "highest_filled_state_shares": {"Si": 0.01, "O": 0.95, "Hf": 0.01, "Gd": 0.01, "Y": 0.02}, "lowest_empty_state_shares": {"Si": 0.0, "O": 0.13, "Hf": 0.86, "Gd": 0.0, "Y": 0.0}, "threshold_shift_V": -0.069, "largest_force_left_eV_per_angstrom": 0.12, "dopants": {"Gd": {"effective_coordination_number": 5.12, "oxygen_bond_angstrom": 2.304, "share_of_its_oxygens_on_Si": 0.42, "share_of_its_oxygens_on_Hf": 0.74}, "Y": {"effective_coordination_number": 5.07, "oxygen_bond_angstrom": 2.243, "share_of_its_oxygens_on_Si": 0.38, "share_of_its_oxygens_on_Hf": 0.76}}, "Si_O_Si_bridges": 39, "oxygens_on_one_Si": 18, "O_O_bonds": 0}, "structure_from_the_learned_potentials": {"cell_angstrom": [10.5, 10.5, 30.0], "elements": "Si Si Si O O Si O Si O O O O O Si O Si O Si O O O Si O O Si O O O O O Si Si Si O Si Si O Si O O O O Si O Si O O O O O Si Si O O O Si Si O O O Si O O Si O O O O O O O O O O Hf O Hf Hf Hf O O Hf O O O O O O Hf Hf O Hf Hf O O Hf Hf O O Hf Hf Hf O O O Hf O Hf O Hf Hf O O O O O Hf O O Hf O O O O O O O O O O Hf O O O O O Hf O O Hf O O O Hf O O O Gd Gd O Y Gd O Y Y Y O O O O O O O Gd", "tags": "01111111100001010101110111110010001100111110011111000000000100001001011121112222112112211221212212122121211122121112112211112121121122212122222111111111111111111111", "positions_angstrom": [[6.223, 4.49, 6.845], [5.274, 4.523, 9.493], [9.0, 2.229, 11.031], [5.163, 2.49, 12.923], [0.435, 4.821, 14.297], [2.444, 5.49, 9.95], [1.267, 4.436, 9.758], [9.524, 6.967, 17.799], [6.917, 1.635, 14.638], [4.187, 0.811, 6.194], [7.568, 8.087, 6.296], [6.368, 3.982, 8.373], [7.666, 4.291, 6.097], [3.525, 7.436, 11.782], [9.73, 7.758, 7.777], [3.394, 0.143, 14.922], [4.166, 2.169, 8.389], [1.837, 4.917, 15.086], [9.373, 4.705, 8.032], [7.776, 2.357, 12.113], [2.599, 1.19, 14.044], [4.283, 2.39, 11.519], [4.89, 8.663, 6.65], [2.793, 2.837, 11.68], [8.383, 8.769, 11.741], [5.998, 5.743, 10.258], [7.492, 7.525, 11.165], [7.428, 10.061, 11.192], [3.679, 10.112, 8.488], [10.27, 10.38, 7.505], [7.499, 0.139, 9.644], [9.988, 9.17, 8.519], [6.169, 7.696, 7.105], [6.127, 0.39, 8.67], [6.184, 7.332, 10.242], [6.763, 2.603, 13.327], [9.416, 6.224, 5.748], [9.2, 7.764, 6.243], [9.451, 3.637, 10.335], [3.037, 4.258, 14.229], [0.509, 7.566, 17.761], [3.179, 5.853, 11.392], [1.006, 8.192, 10.523], [8.571, 9.499, 9.196], [10.389, 3.931, 9.044], [4.801, 7.949, 10.892], [5.164, 3.432, 10.644], [8.298, 1.522, 9.728], [1.52, 6.824, 9.782], [8.225, 8.916, 13.332], [9.216, 4.729, 6.401], [3.746, 9.859, 6.868], [6.428, 7.874, 8.729], [5.076, 3.48, 6.24], [2.205, 9.547, 6.328], [0.645, 10.102, 6.172], [0.906, 2.618, 6.502], [0.977, 9.071, 9.139], [0.717, 1.18, 5.7], [3.762, 5.071, 9.033], [3.995, 2.358, 6.768], [5.842, 6.102, 6.807], [2.51, 2.918, 6.376], [4.596, 0.791, 9.151], [4.47, 0.948, 10.749], [0.59, 2.769, 8.122], [10.373, 3.712, 5.826], [2.226, 8.42, 11.601], [10.183, 8.895, 5.477], [10.002, 8.418, 11.242], [10.28, 1.607, 11.738], [6.961, 4.165, 13.767], [9.815, 4.668, 22.701], [6.438, 0.848, 18.502], [3.63, 7.855, 15.367], [6.384, 8.895, 19.714], [1.066, 0.533, 22.994], [6.315, 8.441, 24.091], [2.811, 3.194, 24.093], [6.315, 9.915, 22.702], [8.76, 2.933, 16.951], [9.551, 4.696, 20.435], [6.315, 1.942, 22.508], [1.018, 5.805, 20.736], [4.62, 6.207, 20.833], [4.563, 1.898, 24.466], [1.065, 1.903, 24.466], [8.438, 10.435, 16.33], [6.445, 2.064, 20.351], [9.815, 3.196, 24.094], [2.816, 9.918, 22.708], [9.774, 1.545, 20.276], [6.312, 3.193, 24.093], [0.196, 3.262, 19.613], [1.065, 7.151, 24.467], [9.818, 8.445, 24.095], [6.722, 6.62, 16.79], [2.815, 1.945, 22.508], [7.988, 0.641, 20.838], [4.565, 0.531, 22.993], [4.563, 5.779, 22.987], [7.831, 9.808, 18.238], [6.318, 7.191, 22.504], [4.581, 3.202, 20.587], [8.061, 1.898, 24.465], [2.722, 6.984, 20.397], [4.633, 0.668, 20.778], [2.977, 1.821, 20.389], [8.066, 7.148, 24.46], [1.064, 5.784, 22.991], [6.46, 7.064, 20.336], [1.061, 4.345, 24.52], [6.61, 8.784, 16.826], [1.128, 0.9, 20.853], [2.702, 3.277, 18.93], [4.564, 4.339, 24.514], [9.784, 1.408, 16.336], [8.33, 3.127, 20.588], [9.821, 1.947, 22.51], [2.816, 8.443, 24.093], [2.746, 8.747, 19.667], [5.33, 6.656, 15.36], [8.017, 5.94, 20.878], [6.951, 4.727, 16.288], [8.063, 4.34, 24.516], [3.741, 8.503, 17.25], [9.817, 9.918, 22.707], [8.449, 7.857, 18.626], [1.637, 3.888, 16.422], [6.314, 4.665, 22.701], [4.616, 4.445, 18.972], [6.407, 3.475, 18.912], [4.566, 7.146, 24.46], [2.814, 7.194, 22.506], [9.826, 7.197, 22.507], [4.632, 9.639, 14.473], [8.064, 5.78, 22.989], [3.02, 0.783, 18.614], [2.812, 4.667, 22.705], [8.065, 0.529, 22.994], [4.567, 9.588, 24.518], [8.064, 9.59, 24.519], [1.067, 9.593, 24.523], [2.835, 2.24, 17.096], [9.645, 5.521, 18.584], [3.094, 5.904, 18.77], [2.299, 9.47, 15.407], [1.712, 9.428, 17.657], [8.89, 4.326, 15.176], [4.46, 3.552, 17.142], [4.672, 9.804, 18.726], [4.882, 5.137, 13.681], [4.106, 0.963, 16.192], [1.289, 4.889, 18.323], [1.193, 2.517, 13.095], [6.926, 9.85, 14.771], [5.931, 6.171, 18.585], [1.175, 1.047, 16.85], [9.569, 0.39, 18.614], [3.942, 7.194, 13.316], [2.283, 6.373, 15.645], [8.8, 6.594, 16.375], [9.944, 2.329, 14.639], [6.493, 2.658, 16.873]]}, "structure_after_r2SCAN": {"cell_angstrom": [10.5, 10.5, 30.0], "elements": "Si Si Si O O Si O Si O O O O O Si O Si O Si O O O Si O O Si O O O O O Si Si Si O Si Si O Si O O O O Si O Si O O O O O Si Si O O O Si Si O O O Si O O Si O O O O O O O O O O Hf O Hf Hf Hf O O Hf O O O O O O Hf Hf O Hf Hf O O Hf Hf O O Hf Hf Hf O O O Hf O Hf O Hf Hf O O O O O Hf O O Hf O O O O O O O O O O Hf O O O O O Hf O O Hf O O O Hf O O O Gd Gd O Y Gd O Y Y Y O O O O O O O Gd", "tags": "01111111100001010101110111110010001100111110011111000000000100001001011121112222112112211221212212122121211122121112112211112121121122212122222111111111111111111111", "positions_angstrom": [[6.223, 4.49, 6.845], [5.311, 4.496, 9.525], [9.085, 2.142, 10.927], [5.355, 2.36, 12.898], [0.889, 4.633, 14.082], [2.473, 5.459, 9.968], [1.257, 4.443, 9.78], [9.857, 6.983, 17.747], [7.14, 1.58, 14.605], [4.187, 0.811, 6.194], [7.568, 8.087, 6.296], [6.368, 3.982, 8.373], [7.666, 4.291, 6.097], [3.537, 7.462, 11.76], [9.73, 7.758, 7.777], [3.602, 0.062, 14.708], [4.166, 2.169, 8.389], [2.236, 4.821, 14.957], [9.373, 4.705, 8.032], [7.957, 2.193, 12.09], [2.806, 0.901, 13.619], [4.406, 2.37, 11.552], [4.89, 8.663, 6.65], [2.961, 2.975, 11.689], [8.422, 8.754, 11.703], [5.982, 5.743, 10.318], [7.48, 7.519, 11.177], [7.453, 10.056, 11.18], [3.679, 10.112, 8.488], [10.27, 10.38, 7.505], [7.496, 0.135, 9.625], [9.988, 9.17, 8.519], [6.169, 7.696, 7.105], [6.127, 0.39, 8.67], [6.181, 7.34, 10.236], [6.946, 2.508, 13.279], [9.416, 6.224, 5.748], [9.2, 7.764, 6.243], [9.473, 3.614, 10.343], [3.585, 4.277, 14.268], [0.869, 7.528, 17.721], [3.21, 5.87, 11.393], [1.028, 8.164, 10.496], [8.571, 9.499, 9.196], [10.389, 3.931, 9.044], [4.794, 7.975, 10.844], [5.323, 3.399, 10.679], [8.302, 1.519, 9.638], [1.595, 6.821, 9.743], [8.351, 8.877, 13.302], [9.216, 4.729, 6.401], [3.746, 9.859, 6.868], [6.428, 7.874, 8.729], [5.076, 3.48, 6.24], [2.205, 9.547, 6.328], [0.645, 10.102, 6.172], [0.906, 2.618, 6.502], [0.977, 9.071, 9.139], [0.717, 1.18, 5.7], [3.79, 4.996, 9.069], [3.995, 2.358, 6.768], [5.842, 6.102, 6.807], [2.51, 2.918, 6.376], [4.596, 0.791, 9.151], [4.475, 0.941, 10.746], [0.59, 2.769, 8.122], [10.373, 3.712, 5.826], [2.221, 8.415, 11.594], [10.183, 8.895, 5.477], [10.013, 8.353, 11.188], [10.405, 1.449, 11.487], [7.217, 4.081, 13.645], [10.225, 4.653, 22.549], [6.788, 0.842, 18.429], [3.873, 7.788, 15.311], [6.744, 8.867, 19.673], [1.476, 0.518, 22.842], [6.725, 8.426, 23.939], [3.221, 3.18, 23.941], [6.725, 9.9, 22.55], [9.154, 2.945, 16.806], [9.951, 4.66, 20.291], [6.724, 1.928, 22.356], [1.432, 5.774, 20.601], [5.028, 6.164, 20.699], [4.973, 1.883, 24.314], [1.475, 1.888, 24.314], [8.694, 10.458, 16.292], [6.837, 2.058, 20.222], [10.224, 3.182, 23.941], [3.226, 9.903, 22.555], [10.175, 1.543, 20.135], [6.722, 3.178, 23.941], [0.551, 3.237, 19.433], [1.475, 7.136, 24.315], [10.228, 8.43, 23.943], [7.037, 6.603, 16.64], [3.225, 1.93, 22.356], [8.396, 0.612, 20.684], [4.974, 0.516, 22.841], [4.972, 5.764, 22.834], [8.175, 9.807, 18.214], [6.728, 7.176, 22.352], [4.978, 3.17, 20.476], [8.47, 1.883, 24.312], [3.126, 6.953, 20.266], [5.014, 0.656, 20.667], [3.376, 1.821, 20.254], [8.476, 7.133, 24.308], [1.474, 5.769, 22.838], [6.881, 7.022, 20.19], [1.471, 4.33, 24.368], [6.914, 8.769, 16.864], [1.527, 0.899, 20.706], [3.051, 3.313, 18.863], [4.973, 4.324, 24.362], [10.105, 1.36, 16.258], [8.724, 3.093, 20.472], [10.231, 1.932, 22.357], [3.225, 8.428, 23.941], [3.142, 8.732, 19.601], [5.653, 6.71, 15.201], [8.42, 5.892, 20.746], [7.33, 4.742, 16.147], [8.473, 4.326, 24.363], [4.051, 8.496, 17.156], [10.227, 9.903, 22.554], [8.845, 7.889, 18.64], [1.971, 3.815, 16.298], [6.724, 4.65, 22.549], [4.986, 4.429, 18.887], [6.796, 3.497, 18.824], [4.976, 7.131, 24.308], [3.223, 7.18, 22.354], [10.235, 7.182, 22.355], [4.887, 9.557, 14.406], [8.473, 5.765, 22.836], [3.443, 0.794, 18.48], [3.221, 4.652, 22.552], [8.474, 0.514, 22.841], [4.977, 9.573, 24.366], [8.473, 9.575, 24.367], [1.477, 9.578, 24.371], [3.17, 2.242, 17.008], [10.0, 5.504, 18.465], [3.505, 5.914, 18.634], [2.551, 9.4, 15.318], [2.028, 9.447, 17.602], [9.256, 4.262, 14.975], [4.815, 3.511, 17.094], [5.037, 9.737, 18.666], [5.226, 5.217, 13.394], [4.258, 1.048, 15.869], [1.673, 4.966, 18.132], [1.314, 2.268, 12.892], [7.128, 9.816, 14.774], [6.313, 6.156, 18.449], [1.515, 1.065, 16.724], [9.956, 0.389, 18.474], [4.018, 7.231, 13.272], [2.526, 6.288, 15.616], [9.107, 6.69, 16.321], [10.198, 2.198, 14.503], [6.848, 2.658, 16.76]]}, "run_times": ["melt and quench of 2 cells with the learned potential PET-MAD, 64 runs (164 atoms): 1,919 to 4,267 s each on 4 vCPUs (AMD EPYC, Intel Xeon).", "r²SCAN relaxation in VASP, 128 runs (164 atoms): 941 to 3,904 s each on 16 vCPUs (AMD EPYC, Intel Xeon).", "HSE06 single point in VASP, 4 runs (164 atoms): 1,253 to 2,311 s each on 16 vCPUs (AMD EPYC, Intel Xeon)."]}